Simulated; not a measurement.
{"formula": "CaMgNiF6", "space_group": "P-31c", "property": "magnetic ground state among collinear orders", "method": {"name": "r²SCAN+U (U = 2.4 eV on Ni)", "program": "dft", "known_error": "On oxides and halides with a U in our tests, it told rightly whether a magnet has a net moment or is an antiferromagnet in 158 of 184, missed measured ordered moments by 0.3 μB on average, and gave an order to 10 of 11 that really have none. Its competing phases and elements may have used one too. Put on one zero, their energies agreed within 0.13 meV per atom in nine of ten, but about one magnetic run in fifty ended in another state."}, "notes": ["The moments are spins alone, and a site's is that within a sphere whose radius is about 0.4 of its atom's shortest bond.", "This is the lowest state found from seven collinear starts.", "In our tests on five chlorides and bromides, the gap in r²SCAN with a U was up to 1.5 eV too narrow. We have tested no fluoride, whose gap may be several eV too narrow."], "caution": "Some of these results are doubtful; see the notes after them.", "structure": {"cell": {"a": 5.177, "c": 9.76}, "sites": [["Ca", "2b", 0, 0, 0], ["Mg", "2c", "1/3", "2/3", 0.25], ["Ni", "2d", "2/3", "1/3", 0.25], ["F", "12i", 0.0036, 0.3555, 0.139]], "relaxed_in": "r²SCAN+U (U = 2.4 eV on Ni)", "starting_structure": "a calculated one from the Alexandria database"}, "values": {"magnetic_order": "ferromagnetic", "kind_of_order_is_decided_in_this_method": false, "net_moment_μB_per_formula_unit": 2.0, "magnetisation_T": 0.21, "site_moments_μB": {"Ni": 1.75, "F": 0.03}}, "ground_state": {"method": "r²SCAN+U", "program": "dft", "energy_above_hull_meV_per_atom": 20}, "notes_on_the_results": {"notes": ["The lowest orders that were compared lie within 1 meV per magnetic atom of each other, so in this method the crystal would order only below about 10 K, if at all, unless other pairs of spins couple more strongly.", "The magnetic order is undecided, since the lowest states are too close to rank with confidence. One of them has opposed spins and no net moment, and the values are for another."]}}